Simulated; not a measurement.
{"formula": "Zn3BeSe4", "space_group": "I-42m", "property": "second-order optical susceptibility", "method": {"name": "r²SCAN perturbation theory to third order, for the electrons at low frequency with the ions held", "program": "The DFT code, with our own scripts for the figures over directions", "known_error": "In our tests on 17 crystals with gaps over 1.5 eV in r²SCAN, a main entry was typically 15% from the one measured with infrared light and at worst 3 times it, in NaNO₂, and small entries were far rougher."}, "notes": ["The response has local fields but no excitons, and keeps r²SCAN's own gap, which is about 2.5 eV on its k-mesh, though a mesh can miss the band edges.", "d is half of χ⁽²⁾, in Voigt's notation with x, y and z along a, b and c. Symmetry, and Kleinman's at low frequency, gives the entries that aren't listed, and all change sign in the inverted crystal.", "A powder's d is Kurtz and Perry's root mean square over orientations, which ignores phase matching. The largest d is a size, without its sign.", "A direction in square brackets is a lattice vector's.", "The remaining notes are on the crystal's structure and ground state.", "The gap in r²SCAN is typically 20 to 30% too narrow, by our tests."], "structure": {"cell": {"a": 5.542, "c": 11.049}, "sites": [["Zn", "2a", 0, 0, 0], ["Zn", "4d", 0, 0.5, 0.25], ["Be", "2b", 0, 0, 0.5], ["Se", "8i", 0.2342, 0.2342, 0.3815]], "relaxed_in": "r²SCAN", "starting_structure": "a calculated one from the Alexandria database"}, "values": {"powder_d_pm_per_V": 13.0, "largest_d_with_pump_and_harmonic_polarised_alike_pm_per_V": 17.8, "light_polarised_for_that_d": "along [221]", "d_pm_per_V": {"d14": -15.4}, "refractive_indices_for_light_polarised": {"across c": 2.491, "along c": 2.478}, "miller_ratio_pm_per_V": 0.094}, "ground_state": {"method": "r²SCAN", "program": "dft", "energy_above_hull_meV_per_atom": 10, "magnetic_order": "none"}, "notes_on_the_results": {"notes": ["Miller's ratio is the powder's d over the cube of the mean linear susceptibility. The run bounds its own numerical error at 0.03 pm/V in an entry of d."]}, "run_times": {"this_property": ["r²SCAN DFPT Raman tensors and χ⁽²⁾ with their ground state (8 atoms, 4×4×4 k-mesh, 7×7×7 k-mesh for the density and further k-points of its own for the field's response): 75 s on 16 vCPUs (AMD EPYC)."]}}